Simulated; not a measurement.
{"property": "core-level binding energies and their shifts (XPS)", "surface": "amorphous HfO₂ with 6.7 OH per nm²", "species": "F2 (fluorine), after a reaction on the surface. It is split into 2 × F (bonded to the surface's Hf). Within the adsorbate 1 F–F bond opened. Within the slab 3 Hf–O bonds opened and 1 Hf–O and 1 O–O bonds formed.", "structure_from": "r²SCAN+rVV10 in our DFT code relaxed it, after a search with a learned potential. That search was for the whole adsorbate and met this product on the way, so other products may lie lower, and the barrier to it wasn't calculated. In that functional it lies at -4.01 eV from the clean slab and the free adsorbate.", "series": ["Core levels of the products of the adsorption of the halogens on amorphous HfO₂ with 6.7 OH per nm², changing the halogen", "Core levels of the products of the adsorption of fluorinating gases on amorphous HfO₂ with 6.7 OH per nm², changing the gas", "Core levels of the products of the adsorption of F2 on hydroxylated amorphous oxides, changing the oxide", "Core levels of the products of the adsorption of F2 on hydroxylated HfO₂, changing its form and face"], "slab": "The slab was cut from a glass that the learned potential PET-MAD-S 1.6 quenched from the melt, and that r²SCAN+rVV10 relaxed to zero stress. Its lower part is held, and carries three split water molecules. That potential placed the water, and annealed the slab, and r²SCAN+rVV10 then chose among several forms. Here its cell has 63 O, 28 Hf, 14 H and 2 F in all, on 1.19 nm², which makes 0.84 of the added species per nm². This is one patch of 1.2 nm² of one glass, whose sites differ from each other and from other patches'.", "definition": "A binding energy is the energy that takes one electron out of that atom's core shell, with the other electrons relaxed and the nuclei held, as in the main line of an X-ray photoelectron spectrum (XPS). It counts from the clean face's vacuum level, with the substrate's own lines held where they are on the clean face, as spectra are aligned in practice. A measured spectrum counts from the sample's Fermi level, and so lies several eV lower, so it's the distances between the lines here, the substrate's included, that compare with one. A shift is this line less the other, so that a positive one is a higher binding energy. Its initial-state part is the change in the depth of the shell's Kohn–Sham level without a hole, and its final-state part is the rest, which is negative where the hole is better screened. Satellites, multiplets and vibrations are left out.", "method": "Plane-wave PAW DFT in VASP 6.6.1, in r²SCAN, HSE06 and PBEsol, all on that one structure, with a cutoff of 450 eV, real-space projectors, Gaussian smearing of 0.05 eV, the Γ point, and the Coulomb kernel cut off across the vacuum. The PAW files are O, Hf_sv_GW, H and F. Each energy is the difference of two self-consistent total energies, with and without the hole (ΔSCF). The hole is spherical and has no spin, and the rest of the core is frozen. The runs have no spin. The electron leaves the slab. Our own classical correction turns the thin slab, with a hole in every cell, into a thick solid with one hole. It treats the hole as a charge in a layered dielectric (after Komsa and Pasquarello, Phys. Rev. Lett. 110, 095505, 2013), whose permittivity is the slab's own answer to a field in r²SCAN. With a hole the bands' fillings are held, with few or no empty bands, so VASP's warnings of too few bands and of their order are expected. The energy is minimised until a step gains under 3 meV, or for at most 16 steps (twice, if those still gain over 30), in PBEsol from the ground state's orbitals, and then in each other functional from the last one's. That aims at the state which grows out of the ground state, though where the hole pulls an empty level down, electrons can drift into it. Charges are Bader's, from critic2, and count the hole's own. They're only a rough guide to a shift, since a hole makes its atom's basin swell, and the border between two atoms of one element moves easily. So a species' gain of Bader electrons overstates what the hole draws from the slab, most of all where its atom is bonded to the surface. A bond here is a distance within about 0.4 Å of the sum of two covalent radii.", "scale": "The calculation gives only differences, so each functional is made to match one measured line of each element, which no shift depends on: F 1s at 694.31 eV in HF gas (as given by Beach, 1985); Hf 4f7/2 at 14.2 eV from the Fermi level in hafnium (as given by the X-Ray Data Booklet), with HSE06 made to match r²SCAN on HfCl4 gas instead; O 1s at 539.9 eV in H2O gas (as given by Ozaki et al., 2016). ", "known_errors": "Our lab check was on OH, water and small molecules on oxides, half of them on TiO₂. r²SCAN missed 14 measured shifts between two lines of one element in one sample by 0.30 eV on average, or 11% of their mean size (HSE06 by 0.31 eV and PBEsol by 0.29 eV), and by 1.1 at most, and had the right sign in 14 of the 14 of 0.2 eV or more. It missed 4 distances between lines of unlike elements by 0.34 eV on average, or 0.16% (HSE06 by 0.26 eV and PBEsol by 0.53 eV), and by 0.5 at most. That met our own marks. It had no case like this one, with such a species on this sort of substrate, so these values' errors may be larger. A transition metal's own line in a compound is less sure: r²SCAN missed 6 measured shifts of Ti, Cr, Fe and Co between gases by 0.45 eV on average, or 18% (HSE06 by 0.30 eV). The scale of Hf is set in a metallic crystal, and carries over to other materials less well. On such scales r²SCAN's binding energies of gases were off from measurements by -0.1 to +0.1 eV for Sn, -1.2 to -0.3 eV for Ti, -1.1 to -0.3 eV for Cr, +0.3 to +0.4 eV for Fe and +0.2 to +0.9 eV for Co (at most 0.3%), and no other element was tested. A distance between such a line and another element's has that error too, and shifts between like compounds should be surer. On the molecules by which we chose the PAW files, r²SCAN's shifts differed on average from those of all-electron PySCF, whose whole core relaxes, by 0.03 eV for F (3%; 8 molecules; 0.01 eV in the final-state part alone), 0.04 eV for Hf (2%; 3 molecules; 0.25 eV in the final-state part alone) and 0.03 eV for O (2%; 8 molecules; 0.05 eV in the final-state part alone). In tests on a few insulators and semiconductors, a line moved by 0.03 eV on average and 0.16 at most with the holes twice as far apart, at the same coverage (21 holes, in PBEsol); by 0.03 eV on average and 0.10 at most with a thicker slab (9 holes, in PBEsol); by 0.01 eV on average and 0.08 at most with a finer k-mesh (15 holes, in PBEsol); by 0.03 eV on average and 0.13 at most with a cutoff of 600 eV and exact projectors (9 holes, in r²SCAN). Between our thin slabs of one compound, the distance of the substrate's own lines from each other varies by up to about 0.4 eV (0.7 in SrTiO₃). No shift of a surface species from a free molecule was checked against measurements, and such a one also has the error of the face's vacuum level. The lines are for this coverage, and include the field of the species in the other cells. In three PBEsol tests outside metals, a quarter of the coverage moved a line by 0.14 to 0.37 eV, or 14 to 27% of the species' change to the vacuum level. A line also depends on its structure: bonds 0.02 Å shorter moved one molecule's Hf 4f by 0.22 eV.", "not_calculated": "The lines of 1 further sort of atom in or beside the species.", "substrate": {"about": "Its own lines are of a hole on one atom near the clean slab's middle, which is only 6 Å under its outermost atoms, moved by their initial-state shifts to the mean of that element's atoms there.", "binding_energy_eV": {"Hf 4f7/2": {"r²SCAN": 20.53, "HSE06": 20.5, "PBEsol": 20.19}, "O 1s": {"r²SCAN": 534.35, "HSE06": 534.35, "PBEsol": 534.51}}, "standard_deviation_of_those_atoms'_levels_in_r²SCAN_eV": {"Hf": 0.2, "O": 0.3}, "electronic_permittivity_in_the_slab's_middle_in_r²SCAN": 4.4, "change_of_the_vacuum_level_from_the_clean_face's_in_r²SCAN_eV": 0.52}, "lines": [{"line": "F 1s", "atom": "F1", "which_is": "F, bonded to 2 Hf of the surface", "atoms_like_it_with_itself": 1, "bond_lengths_ang": {"surface Hf": [2.14, 2.18]}, "height_over_the_clean_face's_outermost_heavy_atom_ang": -1.6, "binding_energy_eV": {"r²SCAN": 689.4, "HSE06": 689.33, "PBEsol": 689.37}, "shifts": [{"from": "free F2's F bonded to F", "eV": {"r²SCAN": -7.34, "HSE06": -7.41, "PBEsol": -7.47}, "initial-state_part_in_r²SCAN_eV": -4.36, "final-state_part_in_r²SCAN_eV": -2.98}], "in_r²SCAN": {"bader_charge_without_and_with_the_hole_e": [-0.77, -0.02], "species'_gain_of_bader_electrons_with_the_hole": 0.25, "correction_for_the_hole's_images_already_included_eV": 2.51}}, {"line": "F 1s", "atom": "F2", "which_is": "F, bonded to Hf of the surface", "atoms_like_it_with_itself": 1, "bond_lengths_ang": {"surface Hf": [2.01]}, "hydrogen_bonds": ["accepted from O, 1.52 Å from the H"], "height_over_the_clean_face's_outermost_heavy_atom_ang": -0.1, "binding_energy_eV": {"r²SCAN": 689.26, "HSE06": 689.19, "PBEsol": 689.27}, "shifts": [{"from": "free F2's F bonded to F", "eV": {"r²SCAN": -7.49, "HSE06": -7.55, "PBEsol": -7.57}, "initial-state_part_in_r²SCAN_eV": -4.79, "final-state_part_in_r²SCAN_eV": -2.7}], "in_r²SCAN": {"bader_charge_without_and_with_the_hole_e": [-0.74, 0.02], "species'_gain_of_bader_electrons_with_the_hole": 0.26, "correction_for_the_hole's_images_already_included_eV": 2.78}}, {"line": "Hf 4f7/2", "atom": "Hf3", "which_is": "surface Hf bonded to 5 O, and to F of the species", "atoms_like_it_with_itself": 1, "bond_lengths_ang": {"O": [1.98, 2.08, 2.09, 2.17, 2.19], "species F": [2.01]}, "height_over_the_clean_face's_outermost_heavy_atom_ang": -1.3, "binding_energy_eV": {"r²SCAN": 21.39, "HSE06": 21.41, "PBEsol": 21.0}, "shifts": [{"from": "the substrate's own line", "eV": {"r²SCAN": 0.86, "HSE06": 0.92, "PBEsol": 0.81}, "initial-state_part_in_r²SCAN_eV": 0.32, "final-state_part_in_r²SCAN_eV": 0.54}], "in_r²SCAN": {"bader_charge_without_and_with_the_hole_e": [2.72, 2.9], "correction_for_the_hole's_images_already_included_eV": 2.62}}, {"line": "O 1s", "atom": "O4", "which_is": "surface O bonded to 3 Hf", "atoms_like_it_with_itself": 1, "bond_lengths_ang": {"Hf": [2.02, 2.06, 2.16]}, "height_over_the_clean_face's_outermost_heavy_atom_ang": -3.9, "binding_energy_eV": {"r²SCAN": 534.21, "HSE06": 534.21, "PBEsol": 534.37}, "shifts": [{"from": "the substrate's own line", "eV": {"r²SCAN": -0.14, "HSE06": -0.14, "PBEsol": -0.14}, "initial-state_part_in_r²SCAN_eV": -0.24, "final-state_part_in_r²SCAN_eV": 0.1}], "in_r²SCAN": {"bader_charge_without_and_with_the_hole_e": [-1.27, -0.78], "correction_for_the_hole's_images_already_included_eV": 2.33}}, {"line": "Hf 4f7/2", "atom": "Hf5", "which_is": "surface Hf bonded to 6 O, and to F of the species", "atoms_like_it_with_itself": 2, "bond_lengths_ang": {"O": [2.02, 2.08, 2.12, 2.14, 2.17, 2.25], "species F": [2.14]}, "height_over_the_clean_face's_outermost_heavy_atom_ang": -3.3, "binding_energy_eV": {"r²SCAN": 20.85, "HSE06": 20.85, "PBEsol": 20.47}, "shifts": [{"from": "the substrate's own line", "eV": {"r²SCAN": 0.32, "HSE06": 0.35, "PBEsol": 0.28}, "initial-state_part_in_r²SCAN_eV": 0.19, "final-state_part_in_r²SCAN_eV": 0.13}], "in_r²SCAN": {"bader_charge_without_and_with_the_hole_e": [2.64, 2.79], "range_of_the_like_atoms'_initial-state_shifts_from_this_one_eV": [0.0, 0.25], "correction_for_the_hole's_images_already_included_eV": 2.36}}, {"line": "O 1s", "atom": "O6", "which_is": "surface O bonded to O and 2 Hf", "atoms_like_it_with_itself": 1, "bond_lengths_ang": {"O": [1.46], "Hf": [2.15, 2.38]}, "height_over_the_clean_face's_outermost_heavy_atom_ang": -2.2, "doubt": "Its energy was slow to settle, probably as electrons drifted into a level that the hole pulls down. So every functional's value may include some or all of that transfer, and a measured line may be split, or lie higher. ", "binding_energy_eV": {"r²SCAN": 537.3, "HSE06": 537.47, "PBEsol": 537.33}, "shifts": [{"from": "the substrate's own line", "eV": {"r²SCAN": 2.95, "HSE06": 3.12, "PBEsol": 2.82}, "initial-state_part_in_r²SCAN_eV": 2.5, "final-state_part_in_r²SCAN_eV": 0.45}], "in_r²SCAN": {"bader_charge_without_and_with_the_hole_e": [-0.69, -0.37], "correction_for_the_hole's_images_already_included_eV": 2.43}}], "agreement_of_the_functionals": {"shifts_whose_sign_they_agree_on": 6, "shifts_whose_sign_they_disagree_on": 0, "their_mean_span": "0.12 eV, or 4% of the shifts' mean size"}, "clean_face's_top_atoms'_binding_energies_in_r²SCAN_eV": ["O bonded to H and 2 Hf, 2.6 Å deep: 535.39", "O bonded to H and 2 Hf, 1.3 Å deep: 536.52", "Hf bonded to 6 O, 3.3 Å deep: 20.79", "O bonded to H and Hf, 1.5 Å deep: 535.20", "Hf bonded to 7 O, 3.3 Å deep: 20.74", "O bonded to 3 Hf, 3.4 Å deep: 534.43", "O bonded to 4 Hf, 3.5 Å deep: 533.94", "O bonded to 4 Hf, 3.2 Å deep: 534.44"], "structure": {"about": "In Å, with z along the outward normal. The atoms with lines are numbered, and the rest of the species and the slab's nearest atoms follow.", "cell_ang": [[11.045, 0.0, 0.0], [-0.301, 10.819, 0.0], [0.0, 0.0, 24.0]], "atoms": ["F1 0.00 0.00 0.00", "F2 -0.20 2.20 1.53", "Hf3 1.31 2.75 0.32", "O4 0.93 0.34 -2.30", "Hf5 -0.97 0.75 -1.75", "O6 -2.54 2.89 -0.58", "O -2.10 1.62 -0.01", "H -1.44 1.90 0.71", "O 2.40 3.61 1.73", "Hf 1.77 -0.90 -0.89", "O 2.79 3.17 -1.07", "O -1.39 -1.29 -1.86", "O -0.03 2.65 -1.28", "O -0.91 1.62 -3.69", "O -2.97 0.78 -2.49", "Hf -3.83 2.70 -2.29", "Hf 1.05 1.50 -4.11", "O 2.31 0.83 0.36", "O 0.29 4.68 0.17", "Hf -1.02 4.50 -1.46", "H -0.18 -2.41 0.46", "H 3.26 0.99 0.30", "O -4.55 4.45 -1.32", "H 2.69 2.64 -1.93", "O 1.32 -0.34 -4.83", "O 0.48 -2.61 -0.22", "O 2.80 1.96 -3.31", "O 1.49 -2.29 -2.36", "H 2.22 3.88 2.63", "O -2.53 4.37 -2.92"]}, "run_times": ["the ground state of a slab in VASP, in PBEsol and then r²SCAN and then HSE06, with its answer to a field (107 atoms): 2,409 s on 16 vCPUs (AMD EPYC).", "a core hole of a slab in VASP, in PBEsol and then r²SCAN and then HSE06, 6 runs (107 atoms): 1,136 to 2,300 s each on 16 vCPUs (AMD EPYC, Intel Xeon)."]}